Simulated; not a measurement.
{"series": "The residual resistivity of amorphous Ir–Ta–N with Ir:Ta about 3:2", "what_changes": "the share of N", "about": "These values are gathered from the members' own records, and the series may have further members that aren't given here. A pair of members is compared in the methods that have both. The methods disagree on it if two put it in opposite orders, each by more than any stated margin, and it's otherwise too close to tell if one is within that margin. Signs are counted likewise. A percentage is null where the mean size is within the margin. Agreement between methods doesn't show that they're right.", "quantities": [{"quantity": "the residual resistivity, in µΩ·cm", "methods_and_checks": ["The Kubo–Greenwood formula on plane-wave DFT in VASP, with our own extrapolation from an added scattering rate η to none, in three glasses of about 140 atoms that a learned potential quenched, with their atoms at rest after relaxations by a learned potential and then PBEsol. The cells' scatter leaves a value unsure by several per cent or more, in all the methods alike, so close members' order is unsure. We haven't tested the size of the glass's cell, or the speed of its quench. This method missed its lab check on glasses. r²SCAN (or PBEsol, for one with moments) was off by a factor of 1.5 on average, where our limit for passing is 1.35, against the measured resistivities of 14 amorphous alloys of transition metals with Si, Al or N. It was too low for 12 of them, and sevenfold too low for the richest in Si. It also put two of Ti with Si in the wrong order, among three pairs that differ only in composition. All were of two elements, only one had N, and none had Cu, Ru, Rh, Ir, B, C, O or two transition metals."], "members": [{"member": "10.0 at.% N", "r²SCAN": 201.0, "PBEsol": 190.0, "LDA": 186.0}, {"member": "25.0 at.% N", "r²SCAN": 249.0, "PBEsol": 232.0, "LDA": 228.0}, {"member": "40.0 at.% N", "note": "Above about 300 µΩ·cm, localisation and the functionals' too small gaps matter, so the true value may be far higher. Up to 4 of a cell's light atoms ended within 1.6 Å of another, and so are bonded to each other. Its elements have begun to part, on the scale of the whole cell, so the value may depend on the cell's size. A relaxation stopped early, with forces of up to 0.20 eV/Å and pressures of up to 0.2 GPa.", "r²SCAN": 383.0, "PBEsol": 346.0, "LDA": 341.0}], "agreement": {"margin": 10.0, "all methods": {"on_each_member's_sign": {"agree": 3, "disagree": 0}, "on_each_pair's_order": {"agree": 3, "disagree": 0}}, "PBEsol against r²SCAN": {"on_each_member's_sign": {"agree": 3, "disagree": 0}, "on_each_pair's_order": {"agree": 3, "disagree": 0}, "mean_difference": -21.7, "mean_absolute_difference_as_percent_of_the_mean_size": 7.8, "mean_absolute_difference_in_changes_between_members_as_percent_of_their_mean_size": 14.3}, "LDA against r²SCAN": {"on_each_member's_sign": {"agree": 3, "disagree": 0}, "on_each_pair's_order": {"agree": 3, "disagree": 0}, "mean_difference": -26.0, "mean_absolute_difference_as_percent_of_the_mean_size": 9.4, "mean_absolute_difference_in_changes_between_members_as_percent_of_their_mean_size": 14.8}}}]}